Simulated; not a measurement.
{"material": "RhGa on c-BN(001)", "family": "contacts to nitride semiconductors", "design": {"semiconductor": "c-BN", "face": "(001)", "contact": "RhGa"}, "name": "RhGa on c-BN(001)", "semiconductor": "c-BN", "semiconductor_face": "(001)", "contact": "RhGa", "contact_structure": "relaxed from COD 1540930", "contact_space_group": "Pm-3m", "spin": "none, so any magnetic order is left out", "terminating_element": null, "segregated_element": null, "method": "Periodic cells of alternating semiconductor and contact, each with two interfaces and its own orientation of the contact, which takes the strain. The learned potential PET-MAD chose each cell's endings and arrangement. Our DFT code then relaxed all but the semiconductor's middle in r²SCAN (PAW, 480 eV). A barrier joins r²SCAN's Fermi level to the bulk's HSE06 band edges through the electrostatic potential in that middle, with spin–orbit coupling in the valence edge. It and the interface energy are means of the cell's two interfaces. The interface energy is against the bulk semiconductor and the strained contact, whose strain energy is the learned potential's, at the chemical potentials given, and against the pure element for any added atoms. A relaxation has settled once its forces are under 0.12 eV/Å and the next step promises under 0.03 eV, or once they are under 0.35 eV/Å and two steps have gained under 0.03 eV.", "check_against_measurements": {"summary": "This method failed its comparison with measurements on such contacts. Against published electron barriers of 13 contacts on GaN and AlN, it was 1.16 eV off (root mean square), though studies of n-type and p-type layers differ by more than that among themselves. Within one study, the difference between two contacts was 1.00 eV off, which is worse than the 0.42 eV of predicting none. AlGaN₂, BN, most compounds and interface energies are unchecked. That comparison came before the search was made to favour stoichiometric faces, and a rerun of most of its cases was still worse than predicting none. The calculated gaps of GaN and AlN are 3.15 and 5.61 eV, against a measured 3.43 (Liu et al., MRS Proceedings) and 6.02 (Physical Review B 82, 075208, 2010). So these values are this method's, and aren't known to be a real contact's.", "properties": {}}, "notes": ["every interface is clean and at 0 K; the search lets the outer 3 to 4 Å of each crystal mix, which for a reactive metal can take up most or all of the contact, as that may be only 11 Å thick", "the search is short and can miss the lowest arrangement, and the barriers have no image lowering or band bending", "the k-mesh is shifted to leave out the zone's centre, so states at a band's very edge aren't sampled; a negative barrier means that the Fermi level lies in the band, and its size is rough", "VASP supplied the band edges' small steps from the k-mesh to the true extrema, and the spin–orbit shift"], "caution": "Some of these results are doubtful; see the notes after them.", "electron_barrier_eV": 2.99, "hole_barrier_eV": 2.79, "hse06_band_gap_eV": 5.78, "interface_energy_J_per_m2": 4.31, "values_are": "means over the cells", "cells_without_a_result": 0, "barrier_standard_error_eV": 0.27, "barrier_standard_error_is": "from these cells' scatter", "chemical_potentials_against_the_elements_eV": {"B": -1.32, "N": -1.32, "Rh": -0.73, "Ga": -0.73}, "cells": [{"contact_face": "(100)", "contact_strains_percent": [-4.9, -4.9], "area_angstrom2": 32.6, "formula": "B55Ga20N58Rh16", "electron_barrier_eV": 2.72, "hole_barrier_eV": 3.06, "interface_energy_J_per_m2": 4.32, "k_mesh": [6, 6, 1], "largest_force_eV_per_angstrom": 0.167, "relaxation_settled": true, "thickest_mixed_layer_angstrom": 0.0, "contact_atoms": 36, "contact_atoms_over_3.6_angstrom_from_the_semiconductors": 20, "structure_from_the_learned_potential": {"lattice_angstrom": [[2.555, 5.11, 0.0], [-5.11, 2.555, 0.0], [0.643, 1.906, 36.186]], "species": ["Ga", "Ga", "Ga", "Ga", "Rh", "Rh", "Rh", "Rh", "Ga", "Ga", "Ga", "Ga", "N", "N", "N", "N", "B", "B", "B", "B", "B", "N", "N", "N", "N", "N", "B", "B", "B", "B", "B", "N", "N", "N", "N", "N", "B", "B", "B", "B", "B", "N", "N", "N", "N", "N", "B", "B", "B", "B", "B", "N", "N", "N", "N", "N", "B", "B", "B", "B", "B", "N", "N", "N", "N", "N", "B", "B", "B", "B", "B", "N", "N", "N", "N", "N", "B", "B", "B", "B", "B", "N", "N", "N", "N", "N", "B", "B", "B", "B", "B", "N", "N", "N", "N", "N", "B", "B", "B", "B", "B", "N", "N", "N", "N", "N", "B", "B", "B", "B", "B", "N", "N", "N", "N", "N", "B", "B", "B", "B", "B", "N", "N", "N", "N", "Ga", "Ga", "Ga", "Ga", "Rh", "Rh", "Rh", "Rh", "Ga", "Ga", "Ga", "Ga", "Rh", "Rh", "Rh", "Rh", "Ga", "Ga", "Ga", "Ga", "Rh", "Rh", "Rh", "Rh"], "cartesian_positions_angstrom": [[-3.213, 2.562, -14.87], [-1.898, 5.126, -14.871], [0.634, 3.849, -14.867], [-0.638, 1.284, -14.865], [-3.815, 4.476, -13.256], [-1.3, 3.209, -13.257], [-2.572, 7.016, -13.257], [0.012, 5.779, -13.257], [0.54, 3.874, -11.717], [-0.543, 1.258, -11.717], [-2.035, 5.106, -11.494], [-3.084, 2.567, -11.495], [-1.28, 6.392, -10.335], [-2.555, 3.833, -10.002], [0.062, 3.902, -9.9], [-0.061, 1.226, -9.902], [-3.828, 3.846, -9.166], [-1.28, 3.822, -9.166], [-1.279, 6.394, -8.964], [1.002, 3.854, -8.874], [-0.996, 1.262, -8.872], [1.292, 2.571, -8.146], [-1.291, 2.541, -8.15], [-3.814, 2.56, -8.135], [-1.29, 5.114, -8.143], [1.276, 5.114, -8.095], [-2.549, 5.104, -7.221], [-2.551, 2.556, -7.224], [-0.0, 2.555, -7.2], [-5.075, 2.54, -7.186], [-0.035, 5.127, -7.191], [-2.553, 3.826, -6.328], [0.008, 1.278, -6.316], [-0.017, 3.835, -6.322], [-0.008, 6.395, -6.318], [-2.554, 6.379, -6.313], [-1.284, 1.278, -5.407], [-3.821, 3.833, -5.41], [-1.287, 3.832, -5.405], [1.273, 3.827, -5.407], [-1.278, 6.387, -5.4], [1.274, 5.107, -4.518], [-1.276, 2.554, -4.512], [-1.28, 5.109, -4.511], [-3.829, 5.106, -4.512], [-3.832, 2.556, -4.514], [-0.002, 5.11, -3.604], [-2.555, 2.555, -3.604], [-2.554, 5.11, -3.6], [0.0, 0.0, -3.606], [0.005, 2.555, -3.603], [0.0, 6.387, -2.71], [-2.555, 3.832, -2.71], [-2.555, 6.387, -2.71], [0.0, 1.278, -2.71], [0.0, 3.832, -2.71], [1.278, 3.832, -1.807], [-1.278, 1.278, -1.807], [-1.278, 3.832, -1.807], [-1.278, 6.387, -1.807], [-3.832, 3.832, -1.807], [1.278, 5.11, -0.903], [-1.278, 2.555, -0.903], [-1.278, 5.11, -0.903], [-3.832, 2.555, -0.903], [-3.832, 5.11, -0.903], [-2.555, 5.11, 0.0], [0.0, 0.0, 0.0], [0.0, 2.555, 0.0], [0.0, 5.11, 0.0], [-2.555, 2.555, 0.0], [-2.555, 6.387, 0.903], [0.0, 1.278, 0.903], [0.0, 3.832, 0.903], [0.0, 6.387, 0.903], [-2.555, 3.832, 0.903], [-1.278, 3.832, 1.807], [-1.278, 6.387, 1.807], [-3.832, 3.832, 1.807], [1.278, 3.832, 1.807], [-1.278, 1.278, 1.807], [-1.278, 5.11, 2.71], [-3.832, 2.555, 2.71], [-3.832, 5.11, 2.71], [1.278, 5.11, 2.71], [-1.278, 2.555, 2.71], [0.0, 2.56, 3.603], [0.002, 5.11, 3.602], [-2.554, 2.553, 3.602], [-2.555, 5.111, 3.604], [-0.0, -0.002, 3.602], [-0.001, 3.836, 4.511], [-2.562, 6.387, 4.512], [-2.559, 3.83, 4.509], [-2.562, 1.277, 4.511], [-0.007, 1.278, 4.511], [1.276, 3.822, 5.405], [-1.282, 6.386, 5.399], [-1.279, 3.833, 5.397], [-3.836, 3.837, 5.402], [-1.286, 1.276, 5.402], [-1.277, 5.108, 6.309], [-1.272, 2.557, 6.308], [-3.832, 2.561, 6.316], [1.278, 5.097, 6.315], [-3.829, 5.106, 6.317], [-0.01, 5.079, 7.186], [-2.538, 2.579, 7.186], [-5.109, 2.551, 7.204], [-2.555, 5.113, 7.216], [0.007, 2.546, 7.216], [-2.556, 1.273, 8.097], [0.004, 3.817, 8.126], [-2.552, 3.843, 8.123], [-0.018, 1.288, 8.143], [-2.534, 6.37, 8.149], [-1.294, 1.004, 8.871], [-1.257, 6.659, 8.876], [-1.276, 3.828, 8.947], [1.291, 3.832, 9.161], [-3.841, 3.831, 9.157], [1.207, 5.175, 9.895], [-3.753, 2.489, 9.896], [1.279, 2.554, 9.992], [-1.279, 3.832, 10.319], [-2.558, 4.59, 11.487], [0.008, 3.079, 11.486], [-3.791, 2.013, 11.713], [1.254, 5.652, 11.712], [-0.654, 5.127, 13.253], [-1.889, 2.541, 13.255], [-3.194, 6.368, 13.252], [-4.46, 3.853, 13.253], [-1.277, 0.638, 14.864], [-3.822, 1.921, 14.863], [-2.546, 4.454, 14.867], [0.001, 3.214, 14.868], [-0.636, 5.115, 16.496], [-3.186, 6.388, 16.472], [-1.912, 2.553, 16.495], [-4.47, 3.835, 16.472], [-3.832, 1.919, 18.096], [-1.273, 0.634, 18.091], [-2.553, 4.477, 18.091], [0.011, 3.198, 18.085], [-0.637, 5.108, 19.708], [-3.19, 6.391, 19.709], [-1.909, 2.557, 19.686], [-4.471, 3.834, 19.684]]}, "structure_relaxed_in_r2scan": {"lattice_angstrom": [[2.555, 5.11, 0.0], [-5.11, 2.555, 0.0], [0.642, 1.916, 36.014]], "species": ["Ga", "Ga", "Ga", "Ga", "Rh", "Rh", "Rh", "Rh", "Ga", "Ga", "Ga", "Ga", "N", "N", "N", "N", "B", "B", "B", "B", "B", "N", "N", "N", "N", "N", "B", "B", "B", "B", "B", "N", "N", "N", "N", "N", "B", "B", "B", "B", "B", "N", "N", "N", "N", "N", "B", "B", "B", "B", "B", "N", "N", "N", "N", "N", "B", "B", "B", "B", "B", "N", "N", "N", "N", "N", "B", "B", "B", "B", "B", "N", "N", "N", "N", "N", "B", "B", "B", "B", "B", "N", "N", "N", "N", "N", "B", "B", "B", "B", "B", "N", "N", "N", "N", "N", "B", "B", "B", "B", "B", "N", "N", "N", "N", "N", "B", "B", "B", "B", "B", "N", "N", "N", "N", "N", "B", "B", "B", "B", "B", "N", "N", "N", "N", "Ga", "Ga", "Ga", "Ga", "Rh", "Rh", "Rh", "Rh", "Ga", "Ga", "Ga", "Ga", "Rh", "Rh", "Rh", "Rh", "Ga", "Ga", "Ga", "Ga", "Rh", "Rh", "Rh", "Rh"], "cartesian_positions_angstrom": [[-3.209, 2.558, -14.817], [-1.901, 5.111, -14.82], [0.631, 3.835, -14.825], [-0.633, 1.28, -14.82], [-3.818, 4.468, -13.24], [-1.296, 3.205, -13.239], [-2.572, 7.005, -13.273], [0.017, 5.772, -13.273], [0.549, 3.87, -11.718], [-0.552, 1.248, -11.72], [-2.023, 5.101, -11.508], [-3.089, 2.563, -11.51], [-1.278, 6.388, -10.328], [-2.559, 3.831, -10.014], [0.08, 3.919, -9.9], [-0.082, 1.194, -9.902], [-3.837, 3.842, -9.182], [-1.278, 3.826, -9.186], [-1.276, 6.388, -8.965], [1.024, 3.853, -8.888], [-1.026, 1.259, -8.89], [1.285, 2.575, -8.144], [-1.288, 2.539, -8.149], [-3.818, 2.554, -8.138], [-1.293, 5.112, -8.138], [1.276, 5.112, -8.094], [-2.556, 5.105, -7.238], [-2.554, 2.556, -7.239], [-0.003, 2.555, -7.217], [-5.08, 2.543, -7.203], [-0.032, 5.118, -7.201], [-2.558, 3.83, -6.327], [0.007, 1.276, -6.321], [-0.009, 3.831, -6.316], [-0.001, 6.389, -6.316], [-2.552, 6.383, -6.317], [-1.278, 1.277, -5.417], [-3.829, 3.831, -5.418], [-1.287, 3.828, -5.418], [1.28, 3.832, -5.418], [-1.278, 6.383, -5.414], [1.277, 5.109, -4.518], [-1.278, 2.552, -4.513], [-1.279, 5.106, -4.511], [-3.83, 5.11, -4.517], [-3.832, 2.552, -4.513], [0.001, 5.11, -3.613], [-2.555, 2.555, -3.611], [-2.556, 5.11, -3.611], [-0.002, 0.0, -3.613], [0.002, 2.555, -3.614], [0.0, 6.387, -2.71], [-2.555, 3.832, -2.71], [-2.555, 6.387, -2.71], [0.0, 1.278, -2.71], [0.0, 3.832, -2.71], [1.278, 3.832, -1.807], [-1.278, 1.278, -1.807], [-1.278, 3.832, -1.807], [-1.278, 6.387, -1.807], [-3.832, 3.832, -1.807], [1.278, 5.11, -0.903], [-1.278, 2.555, -0.903], [-1.278, 5.11, -0.903], [-3.832, 2.555, -0.903], [-3.832, 5.11, -0.903], [-2.555, 5.11, 0.0], [0.0, 0.0, 0.0], [0.0, 2.555, 0.0], [0.0, 5.11, 0.0], [-2.555, 2.555, 0.0], [-2.555, 6.387, 0.903], [0.0, 1.278, 0.903], [0.0, 3.832, 0.903], [0.0, 6.387, 0.903], [-2.555, 3.832, 0.903], [-1.278, 3.832, 1.807], [-1.278, 6.387, 1.807], [-3.832, 3.832, 1.807], [1.278, 3.832, 1.807], [-1.278, 1.278, 1.807], [-1.278, 5.11, 2.71], [-3.832, 2.555, 2.71], [-3.832, 5.11, 2.71], [1.278, 5.11, 2.71], [-1.278, 2.555, 2.71], [-0.0, 2.557, 3.612], [0.0, 5.109, 3.612], [-2.555, 2.557, 3.613], [-2.555, 5.11, 3.612], [-0.0, 0.0, 3.613], [0.004, 3.833, 4.517], [-2.554, 6.388, 4.516], [-2.56, 3.834, 4.515], [-2.555, 1.278, 4.515], [-0.003, 1.279, 4.514], [1.282, 3.826, 5.424], [-1.276, 6.383, 5.418], [-1.278, 3.834, 5.412], [-3.838, 3.841, 5.421], [-1.279, 1.28, 5.416], [-1.279, 5.106, 6.319], [-1.277, 2.559, 6.314], [-3.833, 2.562, 6.318], [1.278, 5.104, 6.321], [-3.833, 5.11, 6.333], [-0.009, 5.077, 7.205], [-2.546, 2.585, 7.203], [-5.109, 2.555, 7.219], [-2.557, 5.111, 7.242], [-0.002, 2.556, 7.239], [-2.554, 1.277, 8.093], [-0.0, 3.817, 8.141], [-2.554, 3.846, 8.14], [-0.017, 1.288, 8.147], [-2.536, 6.379, 8.148], [-1.296, 1.027, 8.89], [-1.256, 6.64, 8.89], [-1.278, 3.834, 8.966], [1.287, 3.836, 9.186], [-3.841, 3.832, 9.187], [1.193, 5.193, 9.903], [-3.747, 2.474, 9.904], [1.278, 2.557, 10.018], [-1.278, 3.836, 10.33], [-2.562, 4.579, 11.513], [0.007, 3.091, 11.512], [-3.795, 2.004, 11.723], [1.242, 5.66, 11.722], [-0.66, 5.129, 13.28], [-1.889, 2.539, 13.276], [-3.202, 6.371, 13.243], [-4.464, 3.85, 13.24], [-1.276, 0.632, 14.829], [-3.832, 1.926, 14.823], [-2.555, 4.457, 14.82], [0.003, 3.211, 14.825], [-0.639, 5.112, 16.45], [-3.188, 6.387, 16.434], [-1.915, 2.555, 16.442], [-4.471, 3.836, 16.427], [-3.83, 1.921, 18.012], [-1.276, 0.638, 18.009], [-2.556, 4.472, 18.009], [0.004, 3.195, 18.006], [-0.639, 5.109, 19.589], [-3.189, 6.39, 19.586], [-1.913, 2.558, 19.574], [-4.47, 3.835, 19.571]]}}, {"contact_face": "(110)", "contact_strains_percent": [4.2, -1.8], "area_angstrom2": 39.2, "formula": "B53Ga21N51Rh21", "electron_barrier_eV": 3.27, "hole_barrier_eV": 2.51, "interface_energy_J_per_m2": 4.29, "k_mesh": [6, 4, 1], "largest_force_eV_per_angstrom": 0.251, "relaxation_settled": true, "thickest_mixed_layer_angstrom": 0.0, "contact_atoms": 42, "contact_atoms_over_3.6_angstrom_from_the_semiconductors": 30, "structure_from_the_learned_potential": {"lattice_angstrom": [[5.11, 0.0, 0.0], [0.0, 7.665, 0.0], [-0.342, 3.749, 31.134]], "species": ["Ga", "Ga", "Ga", "Rh", "Rh", "Rh", "Rh", "Ga", "Ga", "Rh", "Rh", "Ga", "B", "B", "B", "B", "B", "N", "N", "N", "N", "N", "N", "B", "B", "B", "B", "B", "B", "N", "N", "N", "N", "N", "N", "B", "B", "B", "B", "B", "B", "N", "N", "N", "N", "N", "N", "B", "B", "B", "B", "B", "B", "N", "N", "N", "N", "N", "N", "B", "B", "B", "B", "B", "B", "N", "N", "N", "N", "N", "N", "B", "B", "B", "B", "B", "B", "N", "N", "N", "N", "N", "N", "B", "B", "B", "B", "B", "B", "N", "N", "N", "N", "N", "N", "B", "B", "B", "B", "B", "B", "N", "N", "N", "N", "N", "N", "B", "B", "B", "B", "B", "B", "N", "N", "N", "Rh", "Rh", "Ga", "Ga", "Ga", "Rh", "Rh", "Rh", "Rh", "Ga", "Ga", "Ga", "Rh", "Ga", "Rh", "Ga", "Rh", "Ga", "Rh", "Ga", "Rh", "Ga", "Rh", "Ga", "Rh", "Ga", "Rh", "Ga", "Rh", "Ga"], "cartesian_positions_angstrom": [[0.898, 6.4, -11.141], [4.223, 1.251, -11.132], [2.557, 3.828, -11.109], [3.419, 6.345, -11.239], [1.704, 1.305, -11.236], [5.111, 3.825, -11.188], [0.014, 7.658, -9.12], [4.137, 5.178, -9.081], [0.974, 2.477, -9.085], [1.586, 5.12, -8.953], [3.53, 2.534, -8.947], [2.55, 7.658, -8.031], [0.208, 5.113, -7.213], [4.896, 2.55, -7.213], [0.006, -0.001, -7.14], [2.374, 5.107, -7.083], [2.721, 2.558, -7.085], [5.106, 3.831, -6.353], [0.028, 6.388, -6.33], [5.08, 1.277, -6.331], [2.552, 3.833, -6.291], [2.577, 6.325, -6.296], [2.53, 1.338, -6.298], [3.825, 6.377, -5.419], [1.286, 1.289, -5.419], [3.799, 1.263, -5.402], [1.312, 6.4, -5.402], [1.262, 3.819, -5.383], [3.844, 3.848, -5.382], [1.282, 0.008, -4.519], [3.828, 7.656, -4.516], [3.841, 2.557, -4.507], [1.261, 2.555, -4.504], [3.844, 5.11, -4.504], [1.27, 5.107, -4.508], [2.555, 0.002, -3.606], [2.553, 2.551, -3.608], [2.556, 5.114, -3.61], [5.111, 0.001, -3.611], [5.108, 2.558, -3.595], [5.112, 5.108, -3.599], [2.555, 1.278, -2.71], [2.555, 3.832, -2.71], [2.555, 6.387, -2.71], [5.11, 1.278, -2.71], [5.11, 3.832, -2.71], [5.11, 6.387, -2.71], [3.832, 6.387, -1.807], [3.832, 1.278, -1.807], [3.832, 3.832, -1.807], [1.278, 6.387, -1.807], [1.278, 1.278, -1.807], [1.278, 3.832, -1.807], [3.832, 7.665, -0.903], [3.832, 2.555, -0.903], [3.832, 5.11, -0.903], [1.278, 7.665, -0.903], [1.278, 2.555, -0.903], [1.278, 5.11, -0.903], [0.0, 5.11, 0.0], [0.0, 0.0, 0.0], [0.0, 2.555, 0.0], [2.555, 5.11, 0.0], [2.555, 0.0, 0.0], [2.555, 2.555, 0.0], [0.0, 6.387, 0.903], [0.0, 1.278, 0.903], [0.0, 3.832, 0.903], [2.555, 6.387, 0.903], [2.555, 1.278, 0.903], [2.555, 3.832, 0.903], [1.278, 3.832, 1.807], [1.278, 6.387, 1.807], [1.278, 1.278, 1.807], [3.832, 3.832, 1.807], [3.832, 6.387, 1.807], [3.832, 1.278, 1.807], [1.278, 5.11, 2.71], [1.278, 7.665, 2.71], [1.278, 2.555, 2.71], [3.832, 5.11, 2.71], [3.832, 7.665, 2.71], [3.832, 2.555, 2.71], [2.556, 2.552, 3.606], [2.555, 5.109, 3.603], [2.555, 0.001, 3.607], [0.0, 2.545, 3.612], [0.001, 5.108, 3.602], [0.002, -0.003, 3.607], [2.546, 3.831, 4.504], [2.548, 6.386, 4.504], [2.548, 1.277, 4.508], [0.004, 3.828, 4.516], [0.004, 6.387, 4.517], [0.007, 1.266, 4.532], [3.822, 3.837, 5.383], [3.822, 6.381, 5.383], [3.81, 1.272, 5.395], [1.285, 6.372, 5.416], [1.284, 3.839, 5.417], [1.304, 1.272, 5.429], [3.811, 5.112, 6.257], [3.817, 2.534, 6.286], [3.812, 0.012, 6.294], [1.314, 2.562, 6.345], [1.284, 5.107, 6.345], [1.318, 7.646, 6.347], [2.592, 2.773, 7.142], [2.59, 7.436, 7.16], [5.053, 5.111, 7.209], [2.588, 5.099, 7.253], [5.103, 2.545, 7.236], [-0.006, -0.002, 7.23], [4.938, 3.839, 7.998], [4.959, 6.379, 8.002], [0.026, 1.268, 8.044], [3.028, 3.689, 8.934], [3.041, 6.506, 8.959], [3.844, 1.274, 9.462], [0.712, 6.564, 9.644], [0.731, 3.74, 9.615], [1.428, 1.349, 9.696], [1.399, 5.072, 11.56], [4.734, 7.557, 11.628], [3.067, 2.487, 11.69], [3.914, 4.984, 11.298], [2.258, 7.58, 11.585], [0.486, 2.383, 11.755], [4.792, 3.792, 13.692], [2.236, 3.782, 13.681], [1.359, 1.15, 13.775], [3.907, 1.198, 13.72], [3.071, 6.296, 13.685], [0.511, 6.284, 13.668], [3.078, 2.483, 15.794], [0.516, 2.484, 15.784], [4.765, 7.568, 15.79], [2.222, 7.548, 15.795], [1.37, 5.02, 15.782], [3.924, 5.033, 15.782], [1.358, 1.179, 17.85], [3.924, 1.187, 17.876], [3.076, 6.303, 17.86], [0.512, 6.301, 17.881], [4.778, 3.749, 17.866], [2.222, 3.747, 17.875]]}, "structure_relaxed_in_r2scan": {"lattice_angstrom": [[5.11, 0.0, 0.0], [0.0, 7.665, 0.0], [-0.388, 3.719, 31.143]], "species": ["Ga", "Ga", "Ga", "Rh", "Rh", "Rh", "Rh", "Ga", "Ga", "Rh", "Rh", "Ga", "B", "B", "B", "B", "B", "N", "N", "N", "N", "N", "N", "B", "B", "B", "B", "B", "B", "N", "N", "N", "N", "N", "N", "B", "B", "B", "B", "B", "B", "N", "N", "N", "N", "N", "N", "B", "B", "B", "B", "B", "B", "N", "N", "N", "N", "N", "N", "B", "B", "B", "B", "B", "B", "N", "N", "N", "N", "N", "N", "B", "B", "B", "B", "B", "B", "N", "N", "N", "N", "N", "N", "B", "B", "B", "B", "B", "B", "N", "N", "N", "N", "N", "N", "B", "B", "B", "B", "B", "B", "N", "N", "N", "N", "N", "N", "B", "B", "B", "B", "B", "B", "N", "N", "N", "Rh", "Rh", "Ga", "Ga", "Ga", "Rh", "Rh", "Rh", "Rh", "Ga", "Ga", "Ga", "Rh", "Ga", "Rh", "Ga", "Rh", "Ga", "Rh", "Ga", "Rh", "Ga", "Rh", "Ga", "Rh", "Ga", "Rh", "Ga", "Rh", "Ga"], "cartesian_positions_angstrom": [[0.872, 6.415, -11.145], [4.233, 1.25, -11.141], [2.551, 3.836, -11.08], [3.407, 6.338, -11.202], [1.698, 1.328, -11.198], [5.106, 3.837, -11.173], [-0.004, 7.664, -9.121], [4.101, 5.135, -9.002], [1.0, 2.531, -9.005], [1.581, 5.186, -9.022], [3.521, 2.483, -9.023], [2.554, 7.664, -7.994], [0.165, 5.115, -7.202], [4.936, 2.551, -7.201], [-0.001, -0.001, -7.141], [2.42, 5.108, -7.118], [2.699, 2.558, -7.115], [5.111, 3.833, -6.347], [0.031, 6.389, -6.33], [5.078, 1.276, -6.332], [2.553, 3.833, -6.318], [2.579, 6.327, -6.311], [2.528, 1.339, -6.312], [3.824, 6.378, -5.428], [1.284, 1.289, -5.427], [3.794, 1.263, -5.418], [1.314, 6.403, -5.416], [1.271, 3.818, -5.404], [3.837, 3.846, -5.407], [1.28, 0.008, -4.519], [3.827, 7.659, -4.521], [3.829, 2.559, -4.514], [1.265, 2.558, -4.506], [3.842, 5.107, -4.511], [1.276, 5.107, -4.512], [2.554, 0.0, -3.615], [2.553, 2.556, -3.609], [2.557, 5.109, -3.61], [5.108, -0.0, -3.617], [5.101, 2.555, -3.609], [5.112, 5.11, -3.608], [2.555, 1.278, -2.71], [2.555, 3.832, -2.71], [2.555, 6.387, -2.71], [5.11, 1.278, -2.71], [5.11, 3.832, -2.71], [5.11, 6.387, -2.71], [3.832, 6.387, -1.807], [3.832, 1.278, -1.807], [3.832, 3.832, -1.807], [1.278, 6.387, -1.807], [1.278, 1.278, -1.807], [1.278, 3.832, -1.807], [3.832, 7.665, -0.903], [3.832, 2.555, -0.903], [3.832, 5.11, -0.903], [1.278, 7.665, -0.903], [1.278, 2.555, -0.903], [1.278, 5.11, -0.903], [0.0, 5.11, 0.0], [0.0, 0.0, 0.0], [0.0, 2.555, 0.0], [2.555, 5.11, 0.0], [2.555, 0.0, 0.0], [2.555, 2.555, 0.0], [0.0, 6.387, 0.903], [0.0, 1.278, 0.903], [0.0, 3.832, 0.903], [2.555, 6.387, 0.903], [2.555, 1.278, 0.903], [2.555, 3.832, 0.903], [1.278, 3.832, 1.807], [1.278, 6.387, 1.807], [1.278, 1.278, 1.807], [3.832, 3.832, 1.807], [3.832, 6.387, 1.807], [3.832, 1.278, 1.807], [1.278, 5.11, 2.71], [1.278, 7.665, 2.71], [1.278, 2.555, 2.71], [3.832, 5.11, 2.71], [3.832, 7.665, 2.71], [3.832, 2.555, 2.71], [2.55, 2.55, 3.608], [2.552, 5.111, 3.607], [2.55, 0.0, 3.608], [0.005, 2.547, 3.619], [0.004, 5.108, 3.614], [0.005, 0.007, 3.619], [2.548, 3.831, 4.498], [2.547, 6.389, 4.503], [2.547, 1.274, 4.511], [0.007, 3.828, 4.517], [0.007, 6.391, 4.516], [0.014, 1.275, 4.54], [3.825, 3.842, 5.386], [3.825, 6.379, 5.39], [3.814, 1.275, 5.407], [1.284, 6.368, 5.43], [1.284, 3.852, 5.426], [1.306, 1.277, 5.452], [3.805, 5.112, 6.268], [3.818, 2.542, 6.292], [3.815, 0.009, 6.3], [1.306, 2.576, 6.351], [1.283, 5.11, 6.362], [1.31, 7.643, 6.359], [2.588, 2.77, 7.153], [2.588, 7.45, 7.175], [5.04, 5.114, 7.226], [2.587, 5.098, 7.252], [5.096, 2.553, 7.248], [-0.013, 0.0, 7.251], [4.931, 3.84, 8.024], [4.938, 6.383, 8.034], [0.013, 1.278, 8.066], [2.999, 3.678, 8.925], [3.023, 6.53, 8.966], [3.778, 1.269, 9.413], [0.717, 6.538, 9.647], [0.737, 3.75, 9.617], [1.387, 1.338, 9.705], [1.335, 5.047, 11.611], [4.671, 7.54, 11.62], [3.021, 2.45, 11.714], [3.851, 4.973, 11.308], [2.199, 7.558, 11.593], [0.428, 2.366, 11.739], [4.737, 3.762, 13.72], [2.182, 3.749, 13.694], [1.299, 1.121, 13.779], [3.85, 1.169, 13.728], [3.018, 6.273, 13.702], [0.451, 6.267, 13.67], [3.02, 2.457, 15.813], [0.46, 2.455, 15.796], [4.705, 7.543, 15.808], [2.163, 7.527, 15.808], [1.32, 5.004, 15.805], [3.872, 5.009, 15.801], [1.3, 1.159, 17.859], [3.862, 1.161, 17.91], [3.023, 6.28, 17.874], [0.462, 6.281, 17.919], [4.723, 3.725, 17.876], [2.164, 3.723, 17.913]]}}], "notes_on_the_results": {"known_limit": "This design's search didn't favour stoichiometric faces.", "notes": ["in cell 1 the two interfaces together hold much more N than the semiconductor's formula gives, as the search could add and remove atoms; a real contact with less N to draw on could have another barrier", "the chemical potentials given are in the middle of the range that the two crystals allow; the search could add or remove atoms at those, as if from a reservoir, and the interface energy includes what that gained; had the two crystals been their only source, with pure elements left over, the same cells would give about 5.4 J/m², or less if those elements reacted in turn"]}, "run_times": ["structure search with the learned potential PET-MAD, 3 runs (146 to 153 atoms): 582 to 1,229 s each on 16 vCPUs (AMD EPYC, Intel Xeon).", "r²SCAN relaxation in our DFT code, 2 runs (146 to 149 atoms): 222 to 369 s each on 16 vCPUs (AMD EPYC).", "r²SCAN single point in our DFT code (149 atoms): 600 s on 16 vCPUs (AMD EPYC).", "r²SCAN single point in our DFT code (146 atoms): 273 s on 16 vCPUs (AMD EPYC)."]}